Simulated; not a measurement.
{"formula": "NdB6", "space_group": "Pm-3m", "property": "the elastic constants, and the bulk, shear and Young's moduli", "method": {"name": "small strains, starting from the crystal as relaxed in BEEF-vdW", "program": "VASP 6.6.1", "run_in": "BEEF-vdW", "as_run": ["VASP strained the relaxed crystal, in BEEF-vdW."], "in_general": "The cell is strained slightly along each independent direction, its atoms are relaxed, and the elastic constants are read from the stresses, in the ground state's own method and magnetic order. The moduli are Hill's means for a dense polycrystal at 0 K. They say how a perfect crystal gives at first, and nothing of when it yields or breaks. Our DFT code, VASP or ABINIT gives the forces and stresses, and our own scripts fit the constants to them. Outside our DFT code they also relax the atoms, and they correct VASP's stress for its cutoff.", "caveats": ["Our PAW files hold the 4f electrons of Nd in the core, as those of a trivalent ion, so its 4f moments and levels are left out unless a method treats that shell by name."]}, "notes": ["VASP strained the relaxed crystal, in BEEF-vdW."], "caution": "Some of these results are doubtful; see the notes after them.", "values": {"bulk_modulus_in_GPa": 175, "shear_modulus_in_GPa": 108, "Young's_modulus_in_GPa": 269}, "structure": {"cell": {"a": 4.134}, "sites": [["Nd", "1a", 0, 0, 0], ["B", "6f", 0.1994, 0.5, 0.5]], "relaxed_in": "BEEF-vdW", "starting_structure": "a measured one from the Crystallography Open Database"}, "notes_on_the_results": {"notes": ["Elastic constants in GPa (atoms relaxed under strains of about 2%): C₁₁ = 461, C₁₂ = 32.5, C₄₄ = 65.5.", "A polycrystal, by Hill's mean: bulk modulus 175 GPa, shear modulus 108 GPa, Young's modulus 269 GPa, Poisson's ratio 0.24. The crystal is so anisotropic that the mean is only a rough guide, since Reuss's and Voigt's bounds put the shear modulus between 90.7 and 125 GPa."]}, "run_times": {"this_calculation": ["The learned potential PET-OMat, finite-difference Hessian to precondition DFT's relaxation, 2 runs (7 atoms): 7 to 8 s each on 4 vCPUs (AMD EPYC).", "VASP, BEEF-vdW relaxation in a fixed cell for the elastic constants, 2 runs (7 atoms, 16×16×16 k-mesh, 3 steps): 4.0 to 4.7 min each on 16 vCPUs (AMD EPYC).", "Together these used 2.3 vCPU-hours."]}}